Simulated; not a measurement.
{"formula": "La4Ce3YN8", "space_group": "R-3m", "property": "plasma frequency and Fermi velocity", "method": {"name": "r²SCAN", "program": "The DFT code and BoltzTraP2 26.3.1", "known_error": "In our tests on 28 metals, its plasma frequencies missed the measured ones by 13% in the median and were mostly too high, most of all in the magnets Fe and FeSn, at 1.7 and 2.6 times the measured."}, "notes": ["BoltzTraP2 interpolated the bands from 231 irreducible k-points. The sums over the Fermi surface are at 300 K, without spin–orbit coupling. The plasma frequency is Drude's, unscreened. All electrons are taken to have one mean free path λ, which isn't calculated. Correlations that make electrons heavier are left out.", "These are the figures of the magnetic order that is given, and can change much with that order.", "Where Ce's 4f states lie at the Fermi level, their correlation can make the real velocity and plasma frequency far lower.", "The remaining notes are on the crystal's structure and ground state.", "r²SCAN leaves the 4f electron of trivalent Ce at the Fermi level, which can make an insulator a metal. A partly filled 4f shell has several states in r²SCAN, and a calculation can end in one that is up to 0.1 eV per atom above the lowest.", "r²SCAN can give a metal moments that are too large, or that the real one lacks, and can choose the wrong order."], "caution": "The crystal's structure or ground state is in some doubt; see the notes after the results.", "structure": {"cell": {"a": 7.268, "c": 17.936}, "sites": [["La", "3a", 0, 0, 0], ["La", "9e", 0.5, 0, 0], ["Ce", "9d", 0.5, 0, 0.5], ["Y", "3b", 0, 0, 0.5], ["N", "6c", 0, 0, 0.2437], ["N", "18h", 0.1668, 0.8332, 0.0896]], "relaxed_in": "r²SCAN", "starting_structure": "a calculated one from the Alexandria database"}, "values": {"plasma_frequency_eV": 2.68, "rms_fermi_velocity_1e5_m_per_s": 3.08, "resistivity_times_mean_free_path_1e-16_ohm_m2": 28.5, "lowest_plasma_frequency_eV": 2.52, "highest_plasma_frequency_eV": 2.75, "resistivity_times_mean_free_path_along_best_axis_1e-16_ohm_m2": 26.9, "resistivity_times_mean_free_path_along_worst_axis_1e-16_ohm_m2": 32.3, "spin_polarisation_of_current_percent": -44}, "ground_state": {"method": "r²SCAN", "program": "dft", "energy_above_hull_meV_per_atom": 13, "magnetic_order": "ferromagnetic", "kind_of_order_is_decided_in_this_method": false}, "notes_on_the_results": {"notes": ["The plasma frequency is 2.75 eV in the ab plane and 2.52 along c, with a root mean square of 2.68.", "The resistivity times λ is 26.9 × 10⁻¹⁶ Ω m² in the ab plane and 32.3 along c, with a harmonic mean of 28.5.", "The mean plasma frequency is 1.41 eV for the majority spin and 2.27 eV for the minority spin, which add in squares. In these sums the two spins have 0.39 and 0.10 states per eV and atom, with root-mean-square velocities of 1.82 and 5.81 × 10⁵ m/s. With one relaxation time, the current's spin polarisation is 44%, in favour of the minority spin.", "The remaining notes are on the crystal's structure and ground state.", "The magnetic order is undecided, since the lowest states are too close to rank with confidence."]}, "run_times": {"this_property": ["r²SCAN single point with band energies, 5 runs (16 atoms, 1,024 k-points, spin-polarised): from 31 s (bands at 44 k-points) to 3.1 min (bands at 320 k-points) on 16 vCPUs, summing to 8.1 min.", "BoltzTraP2, band interpolation and Boltzmann transport, 3 runs (16 atoms, 9 bands): from 4 s (44 irreducible k-points) to 5 s (231 irreducible k-points) on 4 vCPUs (AMD EPYC), summing to 13 s.", "Together these used 2.2 vCPU-hours."]}}